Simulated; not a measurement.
{"material": "amorphous Si₅₃N₂₆H₁₃O₈ at 2.185 g/cm³", "family": "covalent amorphous films", "design": {"base": "Si", "second": "N", "second_percent": 26, "third": "H", "third_percent": 13, "fourth": "O", "fourth_percent": 8, "packing": 85}, "nominal_atomic_percent": {"H": 13.0, "N": 26.0, "O": 8.0, "Si": 53.0}, "method": "One cell of this glass, which learned potentials quenched from the melt and DFT then relaxed. One cell's values scatter about the glass's. Springs hindered gas molecules from forming while it was hot, and O from bonding to C or H. The density is an input. So fast a quench leaves far more dangling bonds than a real film has, and the composition may really crystallise or unmix. VASP then calculated the cells in r²SCAN+rVV10 at one k-point, without spin. A cell counts as relaxed if no force is over 0.15 eV/Å. A learned potential proposes how the ions follow a strain or a field, and directions in which it slides are pinned. That can leave one cell's modulus a fifth too high. The moduli are Voigt's averages, an upper bound. Neighbours are counted within 0.4 Å of the sum of their covalent radii but not across four-membered rings, and their means are over the atoms other than hydrogen. The mean bond length averages each kind of bond's median, and leaves out bonds to hydrogen. The formation energy is from the elements' crystals and molecules, whose runs had their own cutoff and k-meshes, with no correction. The electrons' responses are plain r²SCAN's. The spectrum is of independent electrons on a finer mesh, with the empty bands raised by HSE06's shift. The index is at 633 nm, from ε∞ in a finite field, with that spectrum's dispersion. A defect's absorption can pull a cell's index below √ε∞.", "check_against_measurements": {"summary": "Against measurements on deposited films, at their measured densities, this method's mean error, and its root-mean-square error in a change, were: Young's modulus 15% high and 31% (9 cases, and 4 with no value); index 31% high and 76% (10 cases, and 7 with no value); dielectric constant κ 4% low and 23% (13 cases, and 1 with no value). Over amorphous materials of all sorts, they were 1% high and 2% for 50 bond lengths, and 1% high and 13% for 53 coordination numbers. The index did no better than predicting no change. No formation energy or thermal conductivity was compared.", "properties": {"Young's modulus": {"bar": "missed, with an error in a change of 31%, against a bar of 22% and 143% for predicting no change", "least_change_taken_as_resolved": "37%"}, "dielectric constant κ": {"bar": "missed, with an error in a change of 23%, against a bar of 15% and 40% for predicting no change", "least_change_taken_as_resolved": "27%"}, "mean bond length": {"bar": "missed, with an error in a change of 2.7% among films, against a bar of 2% and 22% for predicting no change", "least_change_taken_as_resolved": "4%"}, "mean coordination number": {"bar": "missed, with an error in a change of 13% (15% among films), against a bar of 10% and 69% for predicting no change", "least_change_taken_as_resolved": "17%"}}, "failed": {"refractive index": "an error in a change of 76%, against a bar of 3.5% and 18% for predicting no change"}}, "atoms_in_the_cell": {"H": 14, "N": 28, "O": 9, "Si": 57}, "density_g_per_cm3": 2.185, "youngs_modulus_gpa": 101.273, "mean_coordination": 3.5, "mean_bond_length_angstrom": 1.973, "formation_energy_ev_per_atom": -0.725, "pressure_gpa": -1.654, "static_dielectric_constant": 7.91, "refractive_index": 2.581, "bulk_modulus_gpa": 60.124, "shear_modulus_gpa": 41.53, "electronic_dielectric_constant": 5.588, "hse06_gap_between_levels_at_gamma_ev": 1.559, "failures": [], "structure_from_the_learned_potential": {"cubic_cell_side_angstrom": 11.78, "positions_angstrom": {"H": [[7.002, 10.834, 1.495], [5.107, 10.858, 3.416], [7.9, 9.81, 5.046], [4.536, 4.445, 2.469], [2.609, 6.036, 2.575], [5.815, 6.909, 8.643], [2.72, 8.629, 2.665], [1.773, 9.462, 0.596], [2.403, 4.498, 10.779], [3.928, 8.482, 11.564], [5.493, 8.442, 1.482], [4.84, 6.481, 2.67], [3.842, 11.539, 0.325], [1.974, 0.324, 10.38]], "N": [[8.381, 3.194, 6.941], [4.449, 0.187, 11.421], [6.806, 1.523, 5.128], [8.794, 5.672, 5.352], [6.105, 11.336, 6.872], [6.235, 2.213, 10.97], [4.966, 11.307, 4.316], [3.376, 3.663, 7.455], [6.223, 3.919, 5.315], [10.728, 1.63, 6.986], [1.644, 1.356, 8.032], [1.384, 2.73, 5.729], [3.698, 1.136, 6.092], [5.674, 2.142, 7.681], [3.986, 11.714, 8.646], [2.19, 0.816, 3.739], [3.613, 2.778, 0.738], [5.641, 4.359, 9.262], [8.01, 8.31, 6.482], [7.842, 10.782, 4.727], [4.673, 2.146, 3.469], [8.215, 0.893, 8.554], [10.948, 4.35, 6.428], [2.19, 3.482, 3.095], [6.542, 11.328, 9.709], [3.696, 2.331, 9.813], [11.361, 2.39, 4.211], [9.929, 2.744, 9.335]], "O": [[11.716, 5.807, 11.213], [1.705, 5.469, 6.292], [2.029, 6.906, 10.127], [1.861, 8.354, 7.906], [3.521, 6.331, 8.081], [0.456, 5.344, 8.643], [4.264, 5.729, 5.715], [11.516, 7.782, 9.298], [11.528, 7.069, 6.799]], "Si": [[2.151, 3.768, 0.252], [9.014, 3.951, 10.18], [11.285, 0.778, 1.616], [6.454, 11.617, 5.199], [4.599, 3.175, 8.587], [8.725, 9.382, 7.559], [7.712, 7.083, 5.418], [2.898, 7.585, 8.915], [0.013, 0.663, 8.012], [11.455, 2.78, 5.907], [7.326, 11.224, 8.122], [8.735, 5.784, 8.703], [7.897, 7.39, 3.11], [3.846, 0.844, 4.382], [10.886, 1.491, 10.131], [5.904, 5.539, 5.859], [11.177, 10.231, 4.542], [11.31, 6.007, 2.771], [3.2, 5.276, 6.868], [9.127, 5.42, 3.644], [10.514, 5.745, 0.571], [6.419, 7.601, 10.004], [9.702, 3.489, 0.604], [3.788, 3.176, 2.433], [0.216, 8.314, 7.783], [6.784, 2.686, 6.423], [6.247, 2.735, 4.004], [11.336, 8.409, 2.879], [11.006, 10.254, 7.005], [1.034, 11.385, 3.133], [7.408, 0.978, 10.235], [1.633, 4.948, 2.286], [9.33, 0.698, 11.755], [5.949, 7.088, 1.894], [8.876, 7.266, 11.743], [0.259, 5.534, 7.019], [6.718, 3.845, 10.568], [8.402, 3.353, 2.698], [0.501, 6.437, 9.858], [2.74, 0.954, 9.293], [6.777, 6.045, 11.722], [9.287, 2.063, 7.892], [10.013, 1.734, 3.328], [9.201, 11.35, 3.796], [2.54, 2.246, 6.806], [8.509, 10.913, 1.538], [4.842, 0.624, 7.313], [1.569, 9.367, 2.071], [8.682, 7.982, 9.502], [9.262, 4.722, 6.681], [4.519, 1.915, 11.295], [1.338, 2.343, 4.051], [4.427, 8.791, 10.206], [6.438, 5.503, 8.233], [9.269, 8.72, 1.749], [4.878, 11.051, 9.994], [0.151, 2.486, 0.186]]}}, "structure_relaxed_by_dft": {"cubic_cell_side_angstrom": 11.78, "positions_angstrom": {"H": [[6.967, 10.759, 1.501], [5.041, 10.726, 3.505], [7.92, 9.797, 5.095], [4.533, 4.469, 2.487], [2.57, 6.083, 2.58], [5.84, 6.947, 8.542], [2.705, 8.687, 2.383], [1.53, 9.554, 0.461], [2.391, 4.491, 10.785], [3.96, 8.468, 11.561], [5.64, 8.489, 1.356], [4.722, 6.569, 2.475], [3.905, 11.525, 0.403], [1.951, 0.332, 10.402]], "N": [[8.389, 3.192, 6.971], [4.428, 0.194, 11.442], [6.79, 1.508, 5.146], [8.795, 5.677, 5.368], [6.117, 11.323, 6.904], [6.236, 2.22, 11.014], [4.962, 11.307, 4.331], [3.386, 3.651, 7.467], [6.236, 3.899, 5.323], [10.724, 1.623, 6.971], [1.657, 1.358, 8.043], [1.378, 2.709, 5.736], [3.691, 1.125, 6.1], [5.674, 2.131, 7.694], [3.995, 11.719, 8.677], [2.169, 0.822, 3.721], [3.578, 2.8, 0.751], [5.654, 4.36, 9.277], [8.033, 8.326, 6.481], [7.833, 10.761, 4.746], [4.659, 2.153, 3.485], [8.231, 0.896, 8.589], [10.947, 4.353, 6.453], [2.177, 3.505, 3.113], [6.562, 11.346, 9.747], [3.714, 2.325, 9.826], [11.344, 2.421, 4.216], [9.972, 2.702, 9.361]], "O": [[11.759, 5.873, 11.229], [1.708, 5.455, 6.307], [2.058, 6.92, 10.114], [1.899, 8.358, 7.883], [3.552, 6.318, 8.071], [0.451, 5.372, 8.652], [4.255, 5.684, 5.692], [11.549, 7.825, 9.287], [11.54, 7.081, 6.788]], "Si": [[2.105, 3.781, 0.263], [9.031, 3.907, 10.195], [11.171, 0.832, 1.603], [6.446, 11.596, 5.224], [4.612, 3.171, 8.603], [8.748, 9.393, 7.555], [7.688, 7.086, 5.444], [2.934, 7.58, 8.896], [0.026, 0.646, 7.974], [11.452, 2.786, 5.917], [7.35, 11.226, 8.157], [8.741, 5.772, 8.733], [7.826, 7.33, 3.126], [3.833, 0.837, 4.384], [10.929, 1.409, 10.099], [5.892, 5.51, 5.858], [11.159, 10.27, 4.525], [11.312, 6.046, 2.823], [3.207, 5.253, 6.871], [9.121, 5.41, 3.653], [10.577, 5.83, 0.613], [6.452, 7.582, 9.938], [9.746, 3.67, 0.62], [3.779, 3.194, 2.45], [0.247, 8.333, 7.758], [6.79, 2.676, 6.448], [6.244, 2.718, 4.017], [11.325, 8.433, 2.931], [11.035, 10.263, 6.978], [0.993, 11.41, 3.094], [7.444, 0.994, 10.293], [1.617, 4.971, 2.3], [9.433, 0.304, 11.65], [5.936, 7.097, 1.807], [8.908, 7.283, 11.75], [0.258, 5.543, 7.023], [6.745, 3.832, 10.573], [8.399, 3.355, 2.697], [0.522, 6.474, 9.857], [2.739, 0.957, 9.321], [6.826, 6.045, 11.689], [9.302, 2.053, 7.911], [9.988, 1.742, 3.354], [9.165, 11.367, 3.804], [2.542, 2.242, 6.811], [8.467, 10.789, 1.578], [4.842, 0.611, 7.326], [1.48, 9.422, 1.948], [8.729, 8.002, 9.501], [9.259, 4.729, 6.702], [4.509, 1.927, 11.326], [1.324, 2.358, 4.052], [4.46, 8.782, 10.194], [6.45, 5.488, 8.231], [9.232, 8.645, 1.818], [4.897, 11.059, 10.029], [0.083, 2.505, 0.181]]}}, "run_times": ["melt and quenches on learned NEPs in LAMMPS, and an anneal on PET-MAD-S 1.6, 6 runs (106 to 112 atoms): 5,525 to 6,458 s each on 4 vCPUs (AMD EPYC).", "r²SCAN+rVV10 relaxation in VASP, 6 runs (106 to 112 atoms): 562 to 1,104 s each on 16 vCPUs (AMD EPYC, Intel Xeon).", "r²SCAN response to a field in VASP, 4 runs (107 to 112 atoms): 725 to 2,804 s each on 16 vCPUs (AMD EPYC, Intel Xeon).", "r²SCAN response to a field in VASP (again, by damped steps, as the Born charges had missed their sum rule), 3 runs (107 to 109 atoms): 2,035 to 4,123 s each on 16 vCPUs (AMD EPYC, Intel Xeon).", "r²SCAN+rVV10 force constants in VASP, 4 runs (107 to 112 atoms): 887 to 996 s each on 16 vCPUs (AMD EPYC).", "r²SCAN+rVV10 elastic constants in VASP, 6 runs (106 to 112 atoms): 732 to 2,238 s each on 16 vCPUs (AMD EPYC, Intel Xeon).", "HSE06 levels in VASP, 4 runs (107 to 112 atoms): 95 to 158 s each on 16 vCPUs (AMD EPYC, Intel Xeon).", "r²SCAN optical spectrum in VASP, 4 runs (107 to 112 atoms): 383 to 828 s each on 16 vCPUs (AMD EPYC, Intel Xeon)."]}